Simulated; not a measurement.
{"material": "amorphous Fe₇₈P₁₃Nb₉", "nominal_atomic_percent": {"Fe": 78.0, "Nb": 9.0, "P": 13.0}, "how_its_cells_were_made": "The learned potential PET-OMat-S 1.0 cooled 4 melts of about 100 atoms (starting temperature 1800 to 1900 K) at 20 to 21 K/ps, with its pressure corrected to DFT's, to 45% of their starting temperature, and then to 300 K in a few ps. VASP, in r²SCAN at one k-point, with collinear spin from a ferromagnetic start, then relaxed each glass's atoms and volume at 0 K. So fast a quench leaves more disorder than a real glass has, and the composition may really crystallise or unmix.", "cell": "Number 2 of 4. One cell's values scatter about the glass's.", "atoms_in_the_cell": {"Fe": 78, "Nb": 9, "P": 13}, "structure": {"method": "A learned potential's quench, relaxed in r²SCAN by VASP.", "cubic_cell_side_angstrom": 10.767, "positions_angstrom": {"Fe": [[1.11, 8.61, 4.86], [9.73, 1.88, 6.91], [9.35, 5.9, 9.27], [0.4, 10.34, 6.95], [3.05, 3.58, 2.94], [1.31, 2.47, 9.36], [1.19, 9.6, 10.3], [5.18, 10.02, 5.27], [2.97, 2.14, 4.99], [4.83, 7.7, 3.9], [5.35, 7.98, 1.29], [3.36, 8.14, 5.87], [9.63, 2.99, 9.53], [0.8, 10.11, 2.37], [10.0, 3.23, 1.55], [3.78, 6.45, 0.06], [5.79, 2.58, 8.14], [2.64, 10.46, 6.01], [2.6, 4.62, 9.67], [1.99, 6.31, 6.77], [8.79, 10.36, 7.42], [6.94, 6.29, 2.2], [5.94, 7.76, 6.66], [2.47, 0.15, 8.71], [4.3, 5.89, 2.42], [1.94, 2.98, 0.89], [4.91, 10.08, 2.78], [0.22, 7.03, 3.15], [7.41, 0.27, 3.75], [10.12, 8.76, 8.88], [7.55, 9.19, 5.53], [2.72, 0.46, 0.5], [4.56, 1.98, 1.22], [3.38, 8.79, 9.94], [1.8, 5.58, 1.44], [0.65, 0.56, 4.74], [0.04, 5.96, 5.27], [7.22, 3.58, 4.79], [5.23, 4.43, 9.58], [4.23, 1.06, 7.14], [10.0, 5.78, 1.08], [6.39, 10.28, 7.56], [5.82, 8.46, 9.41], [0.38, 1.15, 0.55], [0.94, 2.02, 2.9], [0.59, 4.47, 3.25], [6.59, 0.32, 1.34], [7.91, 8.22, 8.01], [2.95, 0.76, 2.98], [5.91, 4.82, 6.89], [6.42, 5.92, 4.48], [4.2, 9.4, 7.73], [6.43, 2.31, 10.49], [2.49, 6.44, 3.95], [4.55, 4.43, 4.55], [10.34, 0.69, 9.0], [7.63, 2.47, 2.31], [8.51, 7.16, 4.41], [8.68, 1.41, 0.28], [8.68, 4.83, 3.15], [7.15, 1.27, 6.05], [1.83, 8.55, 7.79], [9.63, 9.22, 3.71], [9.9, 8.45, 6.16], [7.85, 1.51, 8.63], [6.89, 6.1, 8.69], [6.91, 8.66, 3.12], [5.87, 4.06, 2.29], [0.67, 2.99, 5.33], [10.74, 8.16, 1.02], [5.14, 0.36, 9.52], [3.74, 2.35, 9.61], [9.37, 2.46, 4.14], [9.55, 0.8, 2.52], [8.02, 3.82, 7.89], [1.57, 1.71, 7.12], [8.47, 9.66, 1.61], [7.71, 10.19, 9.79]], "Nb": [[4.09, 6.63, 8.31], [8.37, 6.06, 6.56], [7.87, 4.4, 0.2], [1.27, 6.89, 9.81], [0.29, 4.41, 7.71], [3.3, 3.82, 7.28], [8.13, 7.65, 10.68], [5.33, 1.77, 3.71], [2.61, 8.25, 1.71]], "P": [[2.15, 4.56, 5.16], [5.24, 2.76, 5.94], [9.82, 10.04, 10.74], [4.63, 9.99, 0.6], [10.68, 6.9, 7.61], [6.07, 6.25, 0.04], [4.37, 6.19, 5.87], [0.38, 4.49, 10.36], [8.89, 7.45, 2.25], [9.39, 4.0, 5.78], [9.22, 0.19, 5.24], [3.07, 9.37, 3.93], [3.86, 4.23, 0.82]]}}, "density": {"method": "The volume that VASP's r²SCAN gave after the learned potential's quench.", "known_error": "Against 31 measured amorphous metals it was 3% high on average, and its root-mean-square error in a change was 9%.", "g_per_cm3": 7.44}}